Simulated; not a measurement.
{"formula": "LuNiF6", "space_group": "C2/m", "property": "band gap", "method": {"name": "HSE06, without phonons or spin–orbit coupling", "program": "dft", "known_error": "In our tests on 44 magnetic insulators of 3d metals, HSE06 missed the measured gap, mostly an edge of absorption, by 0.7 eV on average, and was usually too wide."}, "notes": ["The least direct gap is taken within one spin.", "HSE06's band edges were sought on its k-mesh, at points where the ground state's bands lie at or near their edges, and where its own levels pointed to a narrower gap. So a place that symmetry doesn't fix is usually taken from those bands, and is only rough.", "Excitations within a partly filled d shell can absorb light far below this gap.", "HSE06 with spin–orbit coupling isn't set up here for magnets.", "Spin–orbit coupling, which is left out, may change this gap.", "Coordinates of k are in the reciprocal axes of the conventional cell.", "The remaining notes are on the crystal's structure and ground state.", "r²SCAN+U can choose the wrong magnetic order, or give one to a crystal that really has none.", "With a U, an order of the d orbitals can distort a crystal far more than it really does."], "caution": "The crystal's structure or ground state is in some doubt; see the notes after the results.", "structure": {"cell": {"a": 9.059, "b": 5.675, "c": 5.429, "beta": 123.92}, "sites": [["Lu", "2a", 0, 0, 0], ["Ni", "2d", 0, 0.5, 0.5], ["F", "4i", 0.2729, 0, 0.3861], ["F", "8j", 0.0547, 0.2625, 0.7869]], "relaxed_in": "r²SCAN+U (U = 2.4 eV on Ni)", "starting_structure": "a calculated one from the Alexandria database"}, "values": {"band_gap_eV": 2.78, "gap_type": "indirect", "valence_top_at": "zone-boundary point k = (0, 0, 0.5)", "conduction_bottom_at": "Γ", "least_direct_gap_eV": 3.0, "least_direct_gap_at": "near k = (0.48, 0, −0.47)", "band_gap_with_spin_orbit_eV": null, "sizes_of_the_largest_moments_within_atomic_spheres_μB": {"Ni": 0.84}}, "ground_state": {"method": "r²SCAN+U", "program": "dft", "energy_above_hull_meV_per_atom": 70, "band_gap_eV": 0.7, "magnetic_order": "ferromagnetic", "kind_of_order_is_decided_in_this_method": false}, "notes_on_the_results": {"notes": ["Both edges belong to the majority spin.", "The remaining notes are on the crystal's structure and ground state.", "The crystal's relaxation moved far from the starting structure.", "The crystal's relaxation began in space group Fm-3m with 8 atoms in the primitive cell, and didn't keep that symmetry.", "The magnetic order is undecided, since the lowest states are too close to rank with confidence.", "The gap depends on the order: in r²SCAN+U and on the same k-points, another state, with opposed spins and no net moment, has a gap that is 0.09 eV wider."]}, "run_times": {"this_property": ["HSE06 single point with band energies (8 atoms, 60 k-points, bands at 7 k-points, spin-polarised): 51 s on 16 vCPUs (Intel Xeon)."]}}